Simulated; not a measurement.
{"formula": "Sr6HoSc(BO3)6", "space_group": "R-3", "property": "electric field gradients and quadrupole couplings", "method": {"name": "r²SCAN", "program": "our DFT code", "known_error": "In our tests on 74 crystals, 83 quadrupole couplings of various elements lay typically 10% from the measured ones, and within 25% four times in five, though small ones can be far off."}, "notes": ["The gradients are for atoms at rest. Vzz is the tensor's principal value of largest size. A coupling is the size of eQVzz/h, for the isotope's tabulated quadrupole moment Q (Stone, IAEA, INDC(NDS)-0833, 2021). A site's number counts its element's sites in the structure's order.", "Any hyperfine field from the 4f moments of Ho is left out.", "The remaining notes are on the crystal's structure and ground state.", "Ho is calculated as trivalent, with its 4f electrons held in the core, so their moment and levels are left out. Its PAW file is pslibrary's, regenerated with an added f projector that was set by agreement with VASP.", "The gap in r²SCAN is usually too narrow, but the 4f levels that are left out, above all Pr's and Tb's, can really lie inside a wide gap, and make the real one narrower still."], "caution": "Some of these results are doubtful; see the notes after them.", "structure": {"cell": {"a": 12.239, "c": 9.258}, "sites": [["Sr", "18f", 0.0425, 0.4698, 0.3092], ["Ho", "3a", 0, 0, 0], ["Sc", "3b", 0, 0, 0.5], ["B", "18f", 0.0574, 0.1965, 0.2379], ["O", "18f", 0.003, 0.2631, 0.1893], ["O", "18f", 0.0375, 0.8744, 0.1462], ["O", "18f", 0.0499, 0.164, 0.3825]], "relaxed_in": "r²SCAN", "starting_structure": "a calculated one from the Open Quantum Materials Database"}, "values": {"sites": {"Sr": {"Vzz_1e21_V_per_m2": -4.6, "asymmetry": 0.74, "isotope": "87Sr", "quadrupole_coupling_size_MHz": 34.0, "highest_NQR_line_MHz": 5.4}, "Ho": {"Vzz_1e21_V_per_m2": null}, "Sc": {"Vzz_1e21_V_per_m2": 1.64, "asymmetry": 0.0, "isotope": "45Sc", "quadrupole_coupling_size_MHz": 8.72, "highest_NQR_line_MHz": 1.87}, "B": {"Vzz_1e21_V_per_m2": 2.68, "asymmetry": 0.19, "Vzz_axis": "at 90° to its shortest bond (to O)", "isotope": "11B", "quadrupole_coupling_size_MHz": 2.63, "highest_NQR_line_MHz": 1.32}, "O1": {"Vzz_1e21_V_per_m2": -6.15, "asymmetry": 0.41, "isotope": "17O", "quadrupole_coupling_size_MHz": 3.81, "highest_NQR_line_MHz": 1.11}, "O2": {"Vzz_1e21_V_per_m2": -5.68, "asymmetry": 0.8, "isotope": "17O", "quadrupole_coupling_size_MHz": 3.52, "highest_NQR_line_MHz": 0.961}, "O3": {"Vzz_1e21_V_per_m2": -5.66, "asymmetry": 0.75, "isotope": "17O", "quadrupole_coupling_size_MHz": 3.5, "highest_NQR_line_MHz": 0.965}}}, "ground_state": {"method": "r²SCAN", "program": "our DFT code", "energy_above_hull_meV_per_atom": 0, "magnetic_order_without_4f_moments": "none"}, "notes_on_the_results": {"notes": ["In 10²¹ V/m², Vzz comes out as −6.07 (asymmetry 0.00) at Ho. That isn't given as a value, since the 4f electrons are frozen as a round shell, which leaves out their own gradient.", "By Löwdin's projections, B's p orbital along the axis of Vzz holds 0.55 electrons, and the two across it 0.65 each on average. These counts move charge from anions to cations, so they compare only between sites with like neighbours, and to about 0.03 electron. In our tests an imbalance of under 0.2 electron followed the gradient poorly.", "Where the asymmetry is near 1, Vzz's sign and axis say little."]}, "run_times": {"this_property": ["Our DFT code, r²SCAN single point with electric field gradients (32 atoms, 100 k-points): 10 s on 16 vCPUs (AMD EPYC).", "Our DFT code, r²SCAN single point (32 atoms, 100 k-points): 14 s on 16 vCPUs (AMD EPYC).", "Together these used 6.4 vCPU-minutes."]}}